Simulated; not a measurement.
{"formula": "CoGeRuO6", "space_group": "P-31c", "property": "band gap", "method": {"name": "HSE06, without phonons or spin–orbit coupling", "program": "The DFT code, with its own PAW data", "known_error": "In our tests on 44 magnetic insulators of 3d metals, HSE06 missed the measured gap, mostly an edge of absorption, by 0.7 eV on average, and was usually too wide."}, "notes": ["An atomic sphere holds only a third to three quarters of a 4d or 5d ion's spin.", "The remaining notes are on the crystal's structure and ground state.", "r²SCAN+U can choose the wrong magnetic order, or give one to a crystal that really has none."], "caution": "Some of these results are doubtful; see the notes after them.", "values": {"band_gap_eV": 1.44, "gap_type": null, "least_direct_gap_eV": null, "sizes_of_the_largest_moments_within_atomic_spheres_μB": {"Co": 3.21, "Ru": 1.74}}, "structure": {"cell": {"a": 4.956, "c": 8.634}, "sites": [["Co", "2b", 0, 0, 0], ["Ge", "2c", "1/3", "2/3", 0.25], ["Ru", "2d", "2/3", "1/3", 0.25], ["O", "12i", 0.0054, 0.3557, 0.1315]], "relaxed_in": "r²SCAN+U (U = 2.3 eV on Co)", "starting_structure": "a calculated one from the Alexandria database"}, "ground_state": {"method": "r²SCAN+U", "program": "dft", "energy_above_hull_meV_per_atom": 99, "band_gap_eV": 0.0, "magnetic_order": "ferrimagnetic"}, "notes_on_the_results": {"notes": ["By itself the majority spin has a gap of 2.30 eV, and the minority spin one of 1.44.", "The band edges were sought over the whole zone, but the least direct gap wasn't.", "HSE06's state is the lowest that the DFT code found in a search among other orbitals, spin states and valences, in the ground state's cell and magnetic order.", "It lies 39 meV per atom below the state that HSE06 reaches without a search, which has no gap.", "Its electrons have less symmetry than the structure, which wasn't relaxed in that state.", "A distortion would probably widen the gap.", "The search can miss a lower state, and doesn't try orders of the charges or orbitals that need a larger cell.", "The gap is from a k-mesh of 96 points, and changes by under 1% on one of 288.", "HSE06 can hold up moments and open a false gap in a compound of a 4d or 5d metal that is really a metal, as many ruthenates and molybdates are.", "The structure was relaxed as a metal's, since r²SCAN+U leaves it no gap.", "The remaining notes are on the crystal's structure and ground state.", "The Co and Ru ions lie on a symmetry axis and, by a rough count from the net moment, may have their d level partly filled, and no run started from a Jahn–Teller distortion that alternates from ion to ion. So r²SCAN+U could have missed a gap that needs such a distortion, or an order of the orbitals or charges.", "The crystal comes out as a metal with its U, which suits insulators: a U favours moments, and an order of charges or orbitals that would open a gap can be missed.", "The ground state leaves out spin–orbit coupling, which is strong on Ru, and can change or remove the moments, and with them the order and any gap."]}, "run_times": {"this_property": ["HSE06 single point (18 atoms, 96 k-points, spin-polarised): 72 s on 16 vCPUs (Intel Xeon).", "HSE06 search for a lower state of the electrons (18 atoms, 96 k-points, spin-polarised): 33 min on 16 vCPUs (Intel Xeon).", "HSE06 single point with a search for the band edges (18 atoms, 96 k-points, spin-polarised): 55 s on 16 vCPUs (Intel Xeon).", "HSE06 single point with a search for the band edges, on a denser k-mesh (18 atoms, 288 k-points, spin-polarised): 3.8 min on 16 vCPUs (Intel Xeon).", "Together these used 10 vCPU-hours."]}}